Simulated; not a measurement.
{"formula": "Rb2ZnPH", "space_group": "P2_1/m", "property": "electric field gradients and quadrupole couplings", "method": {"name": "r²SCAN+rVV10", "program": "dft", "known_error": "In our tests on 74 crystals, 83 quadrupole couplings of various elements lay typically 10% from the measured ones, and within 25% four times in five, though small ones can be far off."}, "notes": ["The gradients are for atoms at rest. Vzz is the tensor's principal value of largest size. A coupling is the size of eQVzz/h, for the isotope's tabulated quadrupole moment Q (Stone, IAEA, INDC(NDS)-0833, 2021). A site's number counts its element's sites in the structure's order.", "Our tests had no ²H.", "The remaining notes are on the crystal's structure and ground state.", "The gap in r²SCAN+rVV10 is typically 20 to 30% too narrow, by our tests."], "structure": {"cell": {"a": 7.071, "b": 4.059, "c": 9.776, "beta": 109.84}, "sites": [["Rb", "2e", 0.1852, 0.25, 0.4056], ["Rb", "2e", 0.2202, 0.25, 0.9509], ["Zn", "2e", 0.5332, 0.25, 0.7524], ["P", "2e", 0.6345, 0.25, 0.2851], ["H", "2e", 0.789, 0.25, 0.8216]], "relaxed_in": "r²SCAN+rVV10", "starting_structure": "a calculated one from the Alexandria database"}, "values": {"sites": {"Rb1": {"Vzz_1e21_V_per_m2": 3.54, "asymmetry": 0.23, "isotope": "87Rb", "quadrupole_coupling_size_MHz": 11.4, "highest_NQR_line_MHz": 5.76}, "Rb2": {"Vzz_1e21_V_per_m2": -3.88, "asymmetry": 0.67, "isotope": "87Rb", "quadrupole_coupling_size_MHz": 12.5, "highest_NQR_line_MHz": 6.71}, "Zn": {"Vzz_1e21_V_per_m2": 15.7, "asymmetry": 0.36, "Vzz_axis": "along c", "isotope": "67Zn", "quadrupole_coupling_size_MHz": 46.4, "highest_NQR_line_MHz": 13.6}, "P": {"Vzz_1e21_V_per_m2": 2.37, "asymmetry": 0.41}, "H": {"Vzz_1e21_V_per_m2": 0.55, "asymmetry": 0.13, "isotope": "2H", "quadrupole_coupling_size_MHz": 0.038, "highest_NQR_line_MHz": 0.03}}}, "ground_state": {"method": "r²SCAN+rVV10", "program": "dft", "energy_above_hull_meV_per_atom": 30, "magnetic_order": "none"}, "run_times": {"this_property": ["r²SCAN+rVV10 single point with electric field gradients (10 atoms, 144 k-points): 29 s on 4 vCPUs (Intel Xeon)."]}}